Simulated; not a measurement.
{"material": "A free film of polar orthorhombic (Pca2₁) HfO2 with (010) faces, 6 layers of cations thick, at its crystal's own lattice, with 1 × (3 O replaced by 2 N) on each face of the cell", "series": ["A free film of polar orthorhombic (Pca2₁) HfO2 with (010) faces, 6 layers of cations thick, at its crystal's own lattice, with both faces ended alike. What changes is the ending.", "A free film of HfO2 with faces that come from the fluorite cube's {100}, 6 layers of cations thick, at its crystal's own lattice, with 1 × (3 O replaced by 2 N) on each face of the cell. What changes is the phase and its face.", "A free film of a compound in the phase polar orthorhombic (Pca2₁) with (010) faces, 6 layers of cations thick, at its crystal's own lattice, with 1 × (3 O replaced by 2 N) on each face of the cell. What changes is the compound."], "method": "Plane-wave PAW DFT in VASP 6.6.1, with static nuclei and a 600 eV cutoff, on a neutral periodic film of Hf12O18N4 with 14 Å of vacuum and a dipole correction. It was cut from the crystal's r²SCAN+rVV10 structure (indexed on a cell of 5.225, 5.015 and 5.038 Å at 90.0°, 90.0° and 90.0°), with a face of 5.038 × 5.225 Å at 90.0°. Energies are on a 2×2 k-mesh that is shifted off Γ. Levels are on a 2×2 one with Γ, which can miss a band's edge, and so are HSE06's energies, as differences from r²SCAN+rVV10's. One-shot HSE06 is HSE06's energy and levels on r²SCAN+rVV10's orbitals, without self-consistency. There is no vibrational energy, substrate or electrode. The learned potential PET-MAD, with an electrostatic term of ours, relaxed 802 arrangements of a face on 2 cuts of the crystal, with the inside held, and then 52 whole films. It also relaxed 5 starts made from the forms that like films take at another thickness or strain, in a smaller cell or in a like compound. With steps from PET-MAD, r²SCAN+rVV10 relaxed 2 structures, and this is the lowest that keeps the phase. The others ended +0.13 eV from it. No larger cell was searched, and no other phase unless this film or a like one fell into it. Every atom was free, with no symmetry. The other functionals' values are single points on that structure and on its crystal's. By our own marks, a film keeps its phase if at most a twentieth of its middle layers' bonds break, as few are new, and as vectors they lie within 0.35 Å of the crystal's on average. A bond that moves by over 1.2 Å counts as broken.", "known_errors": ["We have no measured energy for this sort of ending.", "The crystals' ionisation energies in HSE06, one-shot or self-consistent, against 9 from photoemission on oxides and GaN: 7% off on average (our mark is 10%), and 3 are too large in size; the changes between them are 71% off (mark 50%), and 24 of 27 go the right way. This missed our marks.", "A search with twice the effort, from another seed, found a lower form, by over 0.02 J/m², in 3 of 34 films with an ending or moved ions that keep their phase. The largest gain was 0.09 J/m², or 8% of their mean surface energy.", "The records give the forms so found, but a film with no such start may have missed as much.", "In PBEsol, Quantum ESPRESSO's energies for each area differ from VASP's by 1.1% on average, in 82 of our bare films.", "On average over the 348 of our bare HfO2 films that had both, one-shot HSE06 differs from self-consistent HSE06 by 0.3% in the energy for each area, +0.05 eV (+0.6%) in the ionisation energy and +0.13 eV (+2.5%) in the gap.", "Another code, our DFT code, with its own PAW files, puts the polar, antipolar and tetragonal crystals' r²SCAN+rVV10 energies over the monoclinic's within 2.1 meV per cation of VASP's, and within 3.5%."], "doubts": ["Some of these results are doubtful; see the notes after them."], "thickness_at_the_crystal's_density_nm": 1.5, "r²SCAN+rVV10_phase": "Of the 40 bonds that its middle has as cut, it has broken 0, and it has made 0 new. As vectors they lie 0.08 Å from the crystal's. The coordination there is 6.8. So it keeps its phase.", "energies": {"about": "The film's energy over that of its crystal and the gases, for the area of its two faces, so it's their mean. The cell takes up 4 NH3 and gives off 6 H2O, as free molecules at 0 K.", "surface_energy_J_per_m2": {"r²SCAN+rVV10": 5.494, "r²SCAN": 5.16, "PBEsol": 4.723, "LDA": 5.26, "one-shot HSE06": 4.701, "HSE06": 4.69, "spread_as_percent_of_the_main_value": 15}, "the_compound's_usual_phase": "monoclinic (P2₁/c)", "the_film's_energy_over_that_phase's_crystal_and_the_gases_meV_per_cation": {"r²SCAN+rVV10": 1549.1, "r²SCAN": 1474.6, "PBEsol": 1353.1, "LDA": 1488.9, "one-shot HSE06": 1359.0, "HSE06": 1356.6}, "its_own_crystal's_part_of_that_meV_per_cation": {"r²SCAN+rVV10": 44.8, "r²SCAN": 61.7, "PBEsol": 60.0, "LDA": 48.6, "one-shot HSE06": 71.9, "HSE06": 72.4}, "coverage": "3.80 × (3 O replaced by 2 N) per nm²", "energy_of_the_change_from_the_bare_film_eV": {"for": "each (3 O replaced by 2 N)", "r²SCAN+rVV10": 5.198, "r²SCAN": 5.06, "PBEsol": 4.612, "LDA": 5.141, "one-shot HSE06": 4.546, "HSE06": 4.537, "methods_agree_on_the_sign": "yes"}}, "r²SCAN+rVV10_stress": {"about": "The film's stress beyond its crystal's, as the mean of its two faces. It's positive where a face would shrink, and x is along the cell's first axis.", "surface_stress_N_per_m": {"xx": -1.32, "yy": 2.3, "xy": -5.37}}, "r²SCAN+rVV10_polarisation": {"cations'_mean_shift_against_the_anions_along_x_y_and_the_normal_A": {"in_the_crystal": [-0.287, 0.0, 0.0], "in_the_film's_middle": [-0.295, 0.005, 0.0]}, "about_that_shift": "The film's is the crystal's, plus the mean change in each middle cation's offset from the centre of the 8 anions that are its nearest in the unstrained crystal.", "that_shift_in_the_middle_along_the_crystal's_as_percent_of_it": 103}, "levels_eV": {"the_top's_vacuum_over_the_bottom's": {"r²SCAN+rVV10": 0.0, "r²SCAN": 0.0, "PBEsol": 0.0, "LDA": 0.0, "HSE06": 0.0}, "about_the_edges": "Against the vacuum beside each face. The film's own edges are its last filled and first empty levels, wherever in the film they lie. The crystal's edges are those of the bulk, placed by the mean potential at the middle layers' cations, so they leave out surface states and confinement.", "the_film's_own_edges": {"r²SCAN+rVV10": {"top": {"ionisation_energy": 6.59, "electron_affinity": 3.28}, "bottom": {"ionisation_energy": 6.59, "electron_affinity": 3.28}, "gap": 3.32}, "one-shot HSE06": {"top": {"ionisation_energy": 7.19, "electron_affinity": 2.95}, "bottom": {"ionisation_energy": 7.19, "electron_affinity": 2.95}, "gap": 4.24}, "HSE06": {"top": {"ionisation_energy": 7.18, "electron_affinity": 3.0}, "bottom": {"ionisation_energy": 7.18, "electron_affinity": 3.0}, "gap": 4.18}}, "the_crystal's_edges": {"r²SCAN+rVV10": {"top": {"ionisation_energy": 7.57, "electron_affinity": 2.56}, "bottom": {"ionisation_energy": 7.56, "electron_affinity": 2.56}, "gap": 5.01}, "one-shot HSE06": {"top": {"ionisation_energy": 8.32, "electron_affinity": 2.05}, "bottom": {"ionisation_energy": 8.32, "electron_affinity": 2.05}, "gap": 6.27}, "HSE06": {"top": {"ionisation_energy": 8.29, "electron_affinity": 2.11}, "bottom": {"ionisation_energy": 8.29, "electron_affinity": 2.11}, "gap": 6.18}}, "change_in_the_crystal's_ionisation_energy_from_the_bare_film_as_the_faces'_mean": {"r²SCAN+rVV10": -0.29, "one-shot HSE06": -0.29, "HSE06": -0.31, "methods_agree_on_the_sign": "yes"}}, "r²SCAN+rVV10_structure": {"about": "Coordinations are Hoppe's effective ones, with their weighted bond lengths. An anion's charge is Bader's, with its hydrogens'. A face's anions are those down to 1.2 Å under its outer layer of cations.", "space_group_within_0.05_A": "Pc", "its_cut_leaves_two_like_faces": true, "the_crystal": {"coordination": 6.8, "bond_A": 2.131, "bader_charge_e": 2.66, "anions": ["4 O on 3 cations at 2.10 Å, -1.32 e", "4 O on 4 cations at 2.17 Å, -1.34 e"]}, "layers_of_cations_from_the_top": {"coordination": [4.8, 5.8, 6.8, 6.8, 5.8, 4.8], "bond_A": [2.07, 2.113, 2.133, 2.133, 2.113, 2.07], "bader_charge_e": [2.45, 2.56, 2.66, 2.66, 2.56, 2.45]}, "spacings_between_them_A": [2.289, 2.67, 2.331, 2.67, 2.289], "their_changes_from_the_crystal's_percent": [-1.7, -0.6, 0.1, -0.6, -1.7], "each_face's_anions_and_any_foreign_ones_inside": {"top": ["2 N on 4 cations at 2.16 Å, -1.72 e", "2 O on 2 cations at 2.02 Å, -1.30 e"], "bottom": ["2 N on 4 cations at 2.16 Å, -1.72 e", "2 O on 2 cations at 2.02 Å, -1.30 e"]}, "cell_A": [[5.038, 0.0, 0.0], [0.0, 5.225, 0.0], [0.0, 0.0, 28.6]], "fractional_positions": {"O": "0.9959 0.7238 0.7547; 0.4979 0.2185 0.7276; 0.0078 0.7341 0.6634; 0.6118 0.1265 0.6063; 0.1175 0.3588 0.5976; 0.6105 0.6335 0.5741; 0.1090 0.8684 0.5739; 0.4963 0.2610 0.5085; 0.9894 0.2374 0.5063; 0.9894 0.7374 0.4937; 0.4963 0.7610 0.4915; 0.1088 0.3683 0.4261; 0.6103 0.1334 0.4259; 0.1172 0.8587 0.4024; 0.6114 0.6264 0.3937; 0.0074 0.2341 0.3366; 0.4972 0.7182 0.2724; 0.9949 0.2234 0.2453", "Hf": "0.2300 0.5020 0.7149; 0.7730 0.9434 0.7134; 0.2472 0.0089 0.6345; 0.7646 0.4702 0.6337; 0.7436 0.9677 0.5417; 0.2442 0.5303 0.5398; 0.2441 0.0303 0.4602; 0.7435 0.4677 0.4583; 0.7642 0.9701 0.3663; 0.2468 0.5089 0.3655; 0.7724 0.4433 0.2866; 0.2293 0.0018 0.2851", "N": "0.0031 0.2261 0.6814; 0.5026 0.7136 0.6756; 0.5021 0.2134 0.3244; 0.0025 0.7260 0.3186"}}, "notes_on_the_results": {"doubts": ["The bare film that its change counts from is only metastable, 0.44 J/m² over one that has left the phase, in r²SCAN+rVV10."]}, "run_times": ["a crystal's r²SCAN+rVV10 relaxation in VASP, with steps from PET-MAD (12 atoms): 430 s on 8 vCPUs (AMD EPYC).", "a search of the faces with the learned potential PET-MAD, 7 runs (34 to 36 atoms): 77 to 389 s each on 16 vCPUs (AMD EPYC, Intel Xeon).", "a film's r²SCAN+rVV10 relaxation in VASP, with steps from PET-MAD, 12 runs (34 to 36 atoms): 285 to 1,084 s each on 16 vCPUs (AMD EPYC, Intel Xeon).", "relaxations with the learned potential PET-MAD, 10 runs (34 to 36 atoms): 21 to 92 s each on 8 vCPUs (AMD EPYC, Intel Xeon).", "a film's single points in VASP, in r²SCAN+rVV10, r²SCAN, PBEsol and the LDA, with Bader's charges by critic2, 2 runs (34 to 36 atoms): 489 to 494 s each on 16 vCPUs (AMD EPYC).", "a film's one-shot HSE06 single point in VASP, after one in r²SCAN+rVV10, 2 runs (34 to 36 atoms): 279 to 344 s each on 16 vCPUs (AMD EPYC).", "a film's HSE06 single point in VASP, after one in r²SCAN+rVV10, 2 runs (34 to 36 atoms): 1,395 to 1,828 s each on 32 vCPUs (AMD EPYC, Intel Xeon).", "a crystal's single points in VASP, in r²SCAN+rVV10, r²SCAN, PBEsol and the LDA, with Bader's charges by critic2, 2 runs (12 atoms): 212 to 257 s each on 8 vCPUs (AMD EPYC).", "a crystal's one-shot HSE06 single point in VASP, after one in r²SCAN+rVV10, 3 runs (12 atoms): 124 to 157 s each on 8 vCPUs (AMD EPYC).", "a crystal's HSE06 single point in VASP, after one in r²SCAN+rVV10 (12 atoms): 361 s on 16 vCPUs (AMD EPYC).", "a crystal's HSE06 single point in VASP, after one in r²SCAN+rVV10, 2 runs (12 atoms): 583 to 599 s each on 32 vCPUs (AMD EPYC).", "a crystal's r²SCAN+rVV10 relaxation in VASP, with steps from PET-MAD (12 atoms): 473 s on 16 vCPUs (AMD EPYC).", "a crystal's single points in VASP, in r²SCAN+rVV10, r²SCAN, PBEsol and the LDA, with Bader's charges by critic2 (12 atoms): 176 s on 16 vCPUs (AMD EPYC).", "a film's r²SCAN+rVV10 single point in VASP, as a triplet (36 atoms): 1,358 s on 16 vCPUs (AMD EPYC).", "a molecule's r²SCAN+rVV10 relaxation in VASP, and its single points in the other functionals, 2 runs (3 to 4 atoms): 344 to 457 s each on 16 vCPUs (AMD EPYC, Intel Xeon)."]}